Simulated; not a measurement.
{"formula": "AgRhSe4", "space_group": "P2/m", "property": "optical response and colour of a metal", "method": {"name": "r²SCAN", "program": "dft", "known_error": "In our tests on 21 metals, its reflectance near 633 nm missed the measured one by 4 percentage points in the median, but by 19 to 28 in copper, TiN and AuAl₂, and in an earlier test by 38 in VN."}, "notes": ["The spectrum is that of independent particles, without local fields or spin–orbit coupling. The free electrons' damping isn't calculated, but taken as 0.1 eV. The transitions between bands are smeared by 0.1 eV, and their lifetimes, which would smooth peaks and dips, are left out.", "The remaining notes are on the crystal's structure and ground state.", "r²SCAN puts Cu's and Ag's filled d levels too high, so such a compound's gap is typically 0.6 to 1.1 eV too narrow, and can close."], "caution": "Some of these results are doubtful; see the notes after them.", "structure": {"cell": {"a": 4.875, "b": 3.75, "c": 7.198, "beta": 92.73}, "sites": [["Ag", "1a", 0, 0, 0], ["Rh", "1f", 0, 0.5, 0.5], ["Se", "2m", 0.2966, 0, 0.3962], ["Se", "2n", 0.2161, 0.5, 0.8191]], "relaxed_in": "r²SCAN", "starting_structure": "a calculated one from the Alexandria database"}, "values": {"unscreened_plasma_energy_of_free_electrons_eV": null, "polarisation_of_plasmon_and_onset": "none, as they are those of the mean ε", "lowest_plasmon_eV": null, "interband_onset_eV": 0.44, "reflectance_percent": {"450 nm": 45, "550 nm": 48, "633 nm": 51, "650 nm": 52}, "permittivity_at_633_nm": {"ε1": 2.5, "ε2": 18}, "dip_in_reflectance": {"wavelength_nm": 420, "reflectance_percent": 43}, "interband_ε2": {"0.5 eV": 2.9, "0.75 eV": 15, "1 eV": 19, "1.25 eV": 23, "1.5 eV": 24, "2 eV": 17, "3 eV": 12, "5 eV": 3.8}, "colour_CIELAB": {"L*": 75, "a*": 2, "b*": 4, "C*": 4}, "sunlight_absorbed_by_an_opaque_piece_percent": 51, "daylight_through_a_10_nm_film_percent": 29, "width_of_hyperbolic_range_eV": 0.0, "absorption_of_a_small_sphere_in_water_um2_per_um3": {"400 to 700 nm": 15, "700 to 1350 nm": 3.1}, "mean_interband_ε2_from_800_to_2500_nm": 18}, "ground_state": {"method": "r²SCAN", "program": "dft", "energy_above_hull_meV_per_atom": 34, "magnetic_order": "none"}, "notes_on_the_results": {"notes": ["A reflectance is a flat surface's at normal incidence, and the colour is that of its mirror reflection in daylight. They and ε are means over polarisations. The film is free-standing, and the sunlight is AM1.5G. The sphere is far smaller than the wavelength, and a value for a range is a mean over photon energy. The dip is the lowest clear local minimum from 390 to 750 nm, and its place is only rough.", "The crystal is so anisotropic that the film is calculated from the whole tensor of ε, and not from its mean. The film's value is the daylight that passes through flat grains which are much wider than the wavelength, averaged over all their orientations, for unpolarised light that falls face on. A single crystal 10 nm thick would pass 24 to 34%, depending on its orientation. A film whose grains are far smaller than its thickness would pass 30%, by Bruggeman's effective medium. We haven't tested either model of the grains against a measured film, and grains of a size between them can give a value outside both.", "In this method it is a semimetal, whose few free carriers depend on how the Fermi level is smeared. Their plasma energy comes out about 1.3 eV (1.6 along b, 1.5 at 39° from c and 0.6 at 42° from a), which is too rough to count as a value, and the plasmon gets none either.", "Up to 8 eV, the mean ε₂ of the transitions between bands has local peaks of 24 at 1.5 eV, 15 at 3.4 eV and 5.6 at 6.5 eV. It first reaches 1 at 0.44 eV.", "At 633 nm, by axis, ε is −3.3 + 21i at 28° from c, −3.2 + 22i along b and 14 + 9.6i at 31° from a. Depending on the polarisation, the reflectance runs from 38 to 58%, a contrast of 20 points.", "The absorption of a small sphere of it in water has no strong, clear peak between 0.5 and 5 eV, but rises to 88 μm² per μm³ by 5 eV. The sphere's plasmon needs ε₁ near −3.5 and a small ε₂.", "From 1.77 eV to 3.76 eV, ε₁ is negative for one polarisation and positive for another, and that is the widest of several such stretches. But to count as hyperbolic it has to be larger in size than ε₂ in both, and no such range is 0.05 eV wide. Within that stretch it comes nearest at 2.24 eV, where ε is −3.5 + 14i at 36° from c and 14 + 7.0i at 39° from a."]}, "run_times": {"this_property": ["r²SCAN single point with independent-particle optics (6 atoms, 432 k-points, 216-point k-mesh for the optics, 94 bands, k·p interpolation between the k-points): 55 s on 4 vCPUs (AMD EPYC)."]}}